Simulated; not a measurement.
{"formula": "HgSb4S8", "space_group": "C2/c", "property": "the electronic and static permittivities, Born charges and optical vibrations at Γ", "method": {"name": "the dielectric response, starting from the crystal as relaxed in r²SCAN+rVV10", "program": "our DFT code", "run_in": "r²SCAN+rVV10", "as_run": ["Our DFT code calculated the response to a field by perturbation theory in r²SCAN, and the vibrations at Γ from displacements in r²SCAN+rVV10, for the relaxed crystal."], "by_quantity": ["birefringence: r²SCAN, of the electrons alone, at long wavelengths; in size", "electronic permittivity: r²SCAN", "refractive index: r²SCAN, of the electrons alone, at long wavelengths"], "in_general": "Perturbation theory gives the electronic permittivity and, except in most magnets, the Born charges. Where it can't take the ground state's functional, another stands in. Harmonic vibrations give the ions' part. Against measurements, r²SCAN's electronic permittivity was typically 5% off (HSE06's 2%), at worst 31% high or 66% low, and the top frequency 3%. Across 120 crystals, r²SCAN's static permittivity was typically 4% off below 20, and 21% above. Our DFT code gives the electrons' response and force constants. A repeat uses VASP. Our own scripts take slopes where runs give only forces or Berry phases, impose symmetry and sum rules, find the modes, and apply Gonze and Lee's formulas.", "caveats": ["In our tests r²SCAN's ε∞ was 7% above measurement in GaAs, but 29% in Cu₂O, whose band edge has d states.", "Those differ slightly, which adds to the error of any difference between the runs, and can by itself fail a check."]}, "notes": ["Our DFT code calculated the response to a field by perturbation theory in r²SCAN, and the vibrations at Γ from displacements in r²SCAN+rVV10, for the relaxed crystal."], "caution": "Some of these results are doubtful; see the notes after them.", "structure": {"cell": {"a": 21.714, "b": 3.926, "c": 30.305, "beta": 104.1}, "sites": [["Hg", "4a", 0, 0, 0], ["Hg", "4e", 0, 0.5022, 0.25], ["Sb", "8f", 0.0745, 0.0202, 0.8693], ["Sb", "8f", 0.0746, 0.4828, 0.1193], ["Sb", "8f", 0.2142, 0.4727, 0.0423], ["Sb", "8f", 0.2142, 0.0449, 0.7921], ["S", "8f", 0.0387, 0.0023, 0.672], ["S", "8f", 0.0387, 0.4982, 0.4221], ["S", "8f", 0.0924, -0.0022, 0.5596], ["S", "8f", 0.0923, 0.4999, 0.3096], ["S", "8f", 0.1822, 0.4846, 0.2286], ["S", "8f", 0.1823, 0.0059, 0.9787], ["S", "8f", 0.2225, 0.0103, 0.6486], ["S", "8f", 0.2224, 0.4933, 0.8986]], "relaxed_in": "r²SCAN+rVV10", "starting_structure": "a measured one from the Crystallography Open Database"}, "values": {"electronic_permittivity": "10.25 (in r²SCAN)", "static_permittivity": 116.2, "refractive_index": "3.201 (in r²SCAN)", "birefringence": "0.653 (in r²SCAN)", "lowest_optical_vibration_at_Γ_in_cm⁻¹": 17, "highest_vibration_at_Γ_without_the_longitudinal_shift_in_cm⁻¹": 481, "highest_vibration_at_Γ_with_the_longitudinal_shift_in_cm⁻¹": 481}, "notes_on_the_results": {"notes": ["Electronic permittivity ε∞, with the ions held: 12.08 along b, and from 7.97 to 10.69 in the plane of a and c, with a mean of 10.25. Well below the gap and above the vibrations, the mean gives a refractive index of 3.201, and the birefringence is 0.653. Light that passes straight through the layers has indices of 3.260 and 3.475, which differ by 0.216. In r²SCAN, whose gaps are usually too narrow, the least direct gap is only 1.41 eV, so the index and the figures that follow from it may be too large. In our tests r²SCAN's ε∞ was 7% above measurement in GaAs, but 29% in Cu₂O, whose band edge has d states.", "Born charges in e, as means over directions, with their range over an element's sites: Hg +1.61, Sb +4.46 to +4.70, S −2.73 to −1.94.", "Static permittivity, with the ions free and the cell held: 315 along b, and from 11.9 to 21.4 in the plane of a and c, with a mean of 116. For a field straight across the layers it is 12.4. Of the 106 that the ions add to the mean, 23.7 comes from the vibration at 26 cm⁻¹ (kinetic energy 68% Sb and 22% Hg), 22.2 from that at 35 cm⁻¹ (47% Sb, 40% Hg and 13% S) and 18.8 from that at 33 cm⁻¹ (56% Sb, 32% Hg and 12% S). The lowest vibration that adds 0.1 or more is at 23 cm⁻¹ (47% Sb, 27% Hg and 26% S), and adds 1.77. The polar vibrations' mean frequency, weighted by what each adds and taken over inverse squares, is 36 cm⁻¹.", "Optical vibrations at Γ, without the longitudinal shift, run from 17 to 481 cm⁻¹, and number 153. The lowest one's kinetic energy is 81% Sb and 12% S, and the highest one's 100% S. With the field that a long polar wave brings, the polar vibrations reach 480 cm⁻¹ at most, so the highest frequency is still the 481 of one that isn't polar.", "The lowest frequency is too near zero to tell whether the crystal would distort, since for such a vibration a real one under 20 cm⁻¹ can't be told from an imaginary one."], "on_the_method": {"caveats": ["In r²SCAN, whose gaps are usually too narrow, the least direct gap is only 1.41 eV, so the index and the figures that follow from it may be too large.", "The lowest frequency is too near zero to tell whether the crystal would distort, since for such a vibration a real one under 20 cm⁻¹ can't be told from an imaginary one."]}}, "run_times": {"this_calculation": ["Our DFT code, r²SCAN+rVV10 finite-difference Γ-point phonons with their ground state (52 atoms, 27 k-points): 69 min on 16 vCPUs (Intel Xeon).", "Our DFT code, r²SCAN DFPT permittivity and Born charges with their ground state (52 atoms, 27 k-points, 27-point k-mesh for the density and further k-points of its own for the field's response): 14 min on 16 vCPUs (Intel Xeon).", "Our DFT code, r²SCAN+rVV10 finite-difference Γ-point phonons with their ground state (52 atoms, 90 k-points): 10 h on 16 vCPUs (Intel Xeon).", "Together these used 182 vCPU-hours."]}}